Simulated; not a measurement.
{"formula": "CsB5O8", "space_group": "Pnma", "property": "band gap under pressure", "method": {"name": "r²SCAN, from cells of slightly less and more volume with the shape and atoms relaxed, at 0 K", "program": "dft", "known_error": "In our tests of r²SCAN on nine mostly stiff crystals without moments, the gap's dE/d ln V was on average 1.0 eV from the measured one and its dE/dP 7 meV per GPa, though a soft crystal's error per GPa can be many times that."}, "notes": ["The remaining notes are on the crystal's structure and ground state.", "A real form can lie above another if it is made at high pressure or temperature. DFT can also misrank two forms, as r²SCAN puts rutile above anatase, and hcp Co above bcc.", "The gap in r²SCAN is typically 20 to 30% too narrow, by our tests."], "structure": {"cell": {"a": 7.957, "b": 9.616, "c": 8.368}, "sites": [["Cs", "4c", 0.0445, 0.25, 0.2113], ["B", "4c", 0.4125, 0.25, 0.8846], ["B", "8d", 0.229, 0.1373, 0.6511], ["B", "8d", 0.2485, 0.529, 0.4157], ["O", "4c", 0.0988, 0.25, 0.6171], ["O", "4c", 0.3488, 0.25, 0.7154], ["O", "8d", 0.1402, 0.6272, 0.4702], ["O", "8d", 0.1824, 0.0364, 0.7657], ["O", "8d", 0.206, 0.5836, 0.0048]], "relaxed_in": "r²SCAN", "starting_structure": "a calculated one from the Materials Project"}, "values": {"gap_slope_with_pressure_meV_per_GPa": 210, "gap_slope_with_log_volume_eV": -7.14, "least_direct_gap_slope_with_log_volume_eV": -7.2, "hydrostatic_bulk_modulus_GPa": 34.0}, "ground_state": {"method": "r²SCAN", "program": "dft", "energy_above_hull_meV_per_atom": 6, "band_gap_eV": 6.76, "magnetic_order": "none"}, "notes_on_the_results": {"notes": ["With 2% less and more volume (steps of 0.02 in ln V), and the shape and atoms relaxed, the pressure changes by +0.73 and −0.63 GPa, which is a bulk modulus of 34.0 GPa. Each 1% of volume changes a by 0.78%, b by 0.13% and c by 0.09%.", "The r²SCAN gap changes by +144 meV when squeezed and by −142 meV when stretched, so dE/d ln V is −7.14 eV and dE/dP is 209.9 meV per GPa.", "The least direct gap changes by +146 meV when squeezed and by −142 meV when stretched, so its dE/d ln V is −7.20 eV and its dE/dP is 211.5 meV per GPa.", "The remaining notes are on the crystal's structure and ground state.", "The crystal lies 6 meV per atom above another structure of this formula, one from the Materials Project in space group Pbca."]}, "run_times": {"this_property": ["r²SCAN relaxation in a fixed cell, 6 runs (56 atoms, 72 k-points): from 24 s (3 steps) to 86 s (6 steps) on 16 vCPUs, summing to 5.4 min.", "r²SCAN single point with band energies, 3 runs (56 atoms, 3×3×3 k-mesh, bands at 43 k-points): 28 to 50 s each on 16 vCPUs (Intel Xeon), summing to 2.0 min.", "Together these used 2.0 vCPU-hours."]}}